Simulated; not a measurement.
{"formula": "CeCdI6", "space_group": "P-31m", "property": "orbital make-up of the electronic states", "method": {"name": "r²SCAN+rVV10, with Löwdin's projections of the states", "program": "our DFT code", "known_error": "In our tests on 61 crystals, our DFT code and VASP agreed within 0.05 eV on a centre and 1 point on a share nine times in ten, but another choice of orbitals often changes a share by 10 to 60% of itself, and typically moves a centre by 0.1 eV, or by 0.3 for an early metal's d and 0.7 for a metal's p."}, "notes": ["Our DFT code projects the states on free atoms' orbitals, made orthogonal by Löwdin's method, and our own script averages over energy, so counts and shares are approximate.", "A shell's centre is the mean energy of the middle 80% of its filled states, over all its element's atoms, and its marks are the means around their 10% and 90% points. Its count includes its share of the bonds, so a formally empty shell has one too.", "In our tests against measurement (in arXiv:1505.05245 and arXiv:2007.11150), r²SCAN put the d states of Zn and Cd 1.6 to 3.2 eV too high.", "The shares of the highest filled and the lowest empty state are means over any states that are degenerate with them. Those within 0.3 eV can differ, since a flatter band nearby can outweigh that state.", "The rest of the states lies in shells that aren't named, such as most elements' outer s, or in no orbital, as between the atoms. Most metals' empty p shells aren't projected on, so their neighbours' counts and shares take in part of that weight.", "The d shell of Ce is wide enough to take in part of the neighbours' states, so its weight in the filled states can be too high.", "These states are calculated without spin–orbit coupling, which would split Ce 4f and I 5p.", "The remaining notes are on the crystal's structure and ground state.", "r²SCAN leaves the 4f electron of trivalent Ce at the Fermi level, which can make an insulator a metal. A partly filled 4f shell has several states in r²SCAN, and a calculation can end in one that is up to 0.1 eV per atom above the lowest."], "caution": "The crystal's structure or ground state is in some doubt; see the notes after the results.", "structure": {"cell": {"a": 7.285, "c": 7.203}, "sites": [["Ce", "1a", 0, 0, 0], ["Cd", "1b", 0, 0, 0.5], ["I", "6k", 0.3311, 0, 0.2532]], "relaxed_in": "r²SCAN+rVV10", "starting_structure": "a calculated one from the Alexandria database"}, "values": {"filled_shells": {"Ce 5d": {"electrons_per_atom": 2.2, "centre_eV": null, "lower_mark_eV": null, "upper_mark_eV": -1.1}, "Ce 4f": {"electrons_per_atom": 1.1, "centre_eV": -0.79, "lower_mark_eV": -1.6, "upper_mark_eV": -0.4}, "Cd 4d": {"electrons_per_atom": 10.0, "centre_eV": -7.97, "lower_mark_eV": -8.0, "upper_mark_eV": -7.9}, "I 5p": {"electrons_per_atom": 5.3, "centre_eV": -1.45, "lower_mark_eV": -2.8, "upper_mark_eV": -0.4}}, "shares_within_0.3_eV_of_the_valence_band_top_percent": {"I 5p": 95, "Ce 4f": 4, "Ce 5d": 1, "the rest": 1}, "shares_within_0.3_eV_of_the_conduction_band_bottom_percent": {"Ce 4f": 95, "I 5p": 5}, "shares_of_the_highest_filled_state_percent": {"I 5p": 100}, "shares_of_the_lowest_empty_state_percent": {"Ce 4f": 99, "I 5p": 1}}, "ground_state": {"method": "r²SCAN+rVV10", "program": "our DFT code", "energy_above_hull_meV_per_atom": 62, "magnetic_order": "none"}, "notes_on_the_results": {"notes": ["Part of Ce 5d lies far down, among the s bands, which pull its lower mark down to −10.9 eV, and can pull its centre too, which comes out at −2.92 eV, so neither is given as a value.", "Energies are from the valence-band top, and states are counted down to −12 eV, or −17 for Ce 5d, Cd 4d and I 5p. A shell may have gaps between its marks, so its centre is a mean and needn't be a level. Weight in a distant band can pull a mark far out, and the centre too.", "The remaining notes are on the crystal's structure and ground state.", "The crystal's relaxation began in space group C2/m with 8 atoms in the primitive cell, and ended within 0.03 Å of the higher symmetry of space group P-31m.", "At its size, the gap in r²SCAN+rVV10 is typically 20 to 40% too narrow, by our tests, and can be under half the real one.", "Its Ce comes out tetravalent, with no moment, which is doubtful in a compound without N, O, F or Cl: in our tests Ce was trivalent in all 30 such compounds that had a gap and a measured structure, though most of their formulas ask for that. So the real crystal, if it exists, may have moments on Ce, and then a narrower gap or none, whatever the method's usual error."]}, "run_times": {"this_property": ["Our DFT code, r²SCAN+rVV10 single point with density of states (8 atoms, 100 k-points, 648-point k-mesh for the density of states): 55 s on 16 vCPUs (Intel Xeon)."]}}